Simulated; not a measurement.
{"formula": "FeV3O8", "space_group": "P-1", "property": "band gap and magnetic moments under pressure", "method": {"name": "r²SCAN+U (U = 2.5 eV on Fe and 1 eV on V), from cells of slightly less and more volume with the shape and atoms relaxed, at 0 K", "program": "dft", "known_error": "In our tests of r²SCAN on nine mostly stiff crystals without moments, the gap's dE/d ln V was on average 1.0 eV from the measured one and its dE/dP 7 meV per GPa, though a soft crystal's error per GPa can be many times that, and those tests say nothing of a magnet's slopes."}, "notes": ["The remaining notes are on the crystal's structure and ground state.", "In our tests on oxides, the gap in r²SCAN with a U missed measured ones by 0.5 eV on average, and was about as often too wide as too narrow.", "r²SCAN+U can choose the wrong magnetic order, or give one to a crystal that really has none."], "values": {"gap_slope_with_pressure_meV_per_GPa": -15.9, "gap_slope_with_log_volume_eV": 2.58, "least_direct_gap_slope_with_log_volume_eV": 2.19, "log_moment_slope_with_log_volume": 0.23, "hydrostatic_bulk_modulus_GPa": 162}, "structure": {"cell": {"a": 6.271, "b": 7.445, "c": 7.462, "alpha": 60.14, "beta": 67.25, "gamma": 84.9}, "sites": [["Fe", "2i", 0.0911, 0.2969, 0.0067], ["V", "2i", 0.0892, 0.7913, 0.4923], ["V", "2i", 0.3069, 0.0603, 0.6674], ["V", "2i", 0.3056, 0.5563, 0.154], ["O", "2i", 0.0077, 0.052, 0.3039], ["O", "2i", 0.0066, 0.5549, 0.7954], ["O", "2i", 0.2175, 0.6868, 0.3252], ["O", "2i", 0.2339, 0.2789, 0.4222], ["O", "2i", 0.2374, 0.1837, 0.8116], ["O", "2i", 0.2441, 0.7926, 0.9093], ["O", "2i", 0.3956, 0.408, 0.9554], ["O", "2i", 0.3948, 0.8999, 0.4539]], "relaxed_in": "r²SCAN+U (U = 2.5 eV on Fe and 1 eV on V)", "starting_structure": "a calculated one from the Alexandria database"}, "ground_state": {"method": "r²SCAN+U", "program": "dft", "energy_above_hull_meV_per_atom": 18, "band_gap_eV": 0.99, "magnetic_order": "antiferromagnetic"}, "notes_on_the_results": {"notes": ["With 2% less and more volume (steps of 0.02 in ln V), and the shape and atoms relaxed, in the same magnetic order, the pressure changes by +3.44 and −3.05 GPa, which is a bulk modulus of 162 GPa. Each 1% of volume changes a by 0.36%, b by 0.37% and c by 0.37%, and the angles too.", "The r²SCAN+U gap changes by −51 meV when squeezed and by +53 meV when stretched, so dE/d ln V is 2.58 eV and dE/dP is −15.9 meV per GPa.", "The least direct gap changes by −42 meV when squeezed and by +46 meV when stretched, so its dE/d ln V is 2.19 eV and its dE/dP is −13.5 meV per GPa.", "The integral of the spin density's size, which is 0.60 μB per atom, changes by −0.46% when squeezed and by +0.46% when stretched, so d ln m/d ln V is 0.23."]}, "run_times": {"this_property": ["r²SCAN+U relaxation in a fixed cell, 9 runs (48 atoms, 75 k-points, spin-polarised): from 1.7 min (4 steps) to 8.9 min (6 steps) on 16 vCPUs, summing to 39 min.", "r²SCAN+U single point with band energies, 3 runs (48 atoms, 75 k-points, spin-polarised): from 31 s (bands at 22 k-points) to 74 s (bands at 54 k-points) on 16 vCPUs (AMD EPYC), summing to 2.4 min.", "Together these used 11 vCPU-hours."]}}